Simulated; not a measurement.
{"formula": "Na2UHfN4", "space_group": "P2/m", "property": "band gap", "method": {"name": "HSE06, without phonons or spin–orbit coupling, but for the values that name the coupling", "program": "dft", "known_error": "In our three tests on gaps that end in an empty f level, HSE06 without spin–orbit coupling lay 0 to 1.1 eV above the measured optical gap."}, "notes": ["The change that spin–orbit coupling makes to the gap is from HSE06 made self-consistent with it.", "Coordinates of k are in the reciprocal axes of the conventional cell.", "The remaining notes are on the crystal's structure and ground state.", "In our tests against measurement, r²SCAN bound U₂N₃ too strongly, by 0.12 to 0.15 eV per atom, though it had UN's formation energy right."], "values": {"band_gap_eV": 2.27, "gap_type": "indirect", "valence_top_at": "zone-boundary point k = (0.5, 0, 0)", "conduction_bottom_at": "zone-boundary point k = (0.5, 0, −0.5)", "least_direct_gap_eV": 2.37, "least_direct_gap_at": "zone-boundary point k = (0.5, 0, 0)", "band_gap_with_spin_orbit_eV": 2.05, "least_direct_gap_with_spin_orbit_eV": 2.28}, "structure": {"cell": {"a": 5.713, "b": 3.413, "c": 5.925, "beta": 108.05}, "sites": [["Na", "1a", 0, 0, 0], ["Na", "1e", 0.5, 0.5, 0], ["U", "1f", 0, 0.5, 0.5], ["Hf", "1g", 0.5, 0, 0.5], ["N", "2m", 0.2256, 0, 0.6891], ["N", "2n", 0.2645, 0.5, 0.3129]], "relaxed_in": "r²SCAN", "starting_structure": "a calculated one from the Alexandria database"}, "ground_state": {"method": "r²SCAN", "program": "dft", "energy_above_hull_meV_per_atom": 0, "band_gap_eV": 1.09, "band_gap_with_spin_orbit_eV": 0.83, "magnetic_order": "none"}, "run_times": {"this_property": ["HSE06 single point with band energies, 2 runs (8 atoms): 16 s (45 k-points, bands at 3 k-points) and 46 s (128 k-points, bands at 2 k-points) on 16 vCPUs (Intel Xeon).", "HSE06+SOC single point with band energies (8 atoms, 45 k-points, bands at 3 k-points): 95 s on 16 vCPUs (Intel Xeon).", "Together these used 42 vCPU-minutes."]}}